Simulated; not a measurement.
{"material": "amorphous SiO₂/largely crystalline HfO₂ with an oxide layer of 50% Pr and 50% Ti, at 3.6×10¹⁴ cations/cm²", "family": "thinner and thicker dipole layers between amorphous silica and largely crystalline hafnia", "design": {"dopant": "Pr", "codopant": "Ti", "share": 50, "cations": 4}, "added_cations_1e14_per_cm2": {"Pr": 1.81, "Ti": 1.81}, "method": "Learned potentials made this structure. NEP89 quenched the two films, and PET-MAD relaxed them, and then, with every mass set to 25 u, melted the middle of the stack at 5000 K, held it at 3200 K for 4.5 ps, cooled it to 1400 K in 9 ps and then to 100 K, and relaxed it. r²SCAN in our DFT code at 500 eV (PAW, Γ point, dipole correction) then relaxed it for up to 12 steps, towards 0.12 eV/Å. Atoms tagged 0 stayed where the potentials put them, and those tagged 2 moved as one body. The undoped stacks' and crystalline oxides' values were calculated beforehand in our DFT code, with the same PAW files. A threshold shift is the vacuum step of a blank, which is the same stack with a layer of HfO₂, less this stack's. The learned potential is poor for open 4f shells, so it melted La in place of Pr, and only the DFT relaxation tells the two apart. There Pr is trivalent, with its 4f electrons held in the core, so their levels are left out of the gap. The blank's layer has as many cations as this one. What HSE06 adds to the blank is taken from a blank with eight. No cell was tested for whether bonds still join the silica to the hafnia.", "check_against_measurements": "At this dose the method failed its check. With La, Al and Y, mean shifts from the blank were 0.165 V off, where predicting no shift gives 0.166, though the three came out in the measured order. From the stack with no layer, which wasn't the check's zero, they were 0.05 V off. The measured values were interpolated or scaled from other doses, and the other elements and quantities are unchecked at this one. No measured shift was compared for Pr. Measured with Ti alone, in other stacks: about +0.25 V for 1 nm of its oxide (Maeng et al., Applied Physics Letters 96, 082905, 2010).", "limits": "There is no silicon channel, gate metal or fixed charge, and the layer was put at the interface by hand. The potentials have no explicit long-range electrostatics. PET-MAD's energies favour large dipoles more than r²SCAN's do, so it probably exaggerates differences between layers. The slab's free faces can set its gap. The melt's height is fixed by an assumed volume for each oxide, which the added thickness mostly repeats.", "note": "This is one small glass. Its step scatters from glass to glass by 0.6 to 1.2 V, depending on the layer, so only the mean of many is a prediction. A state's shares are as our DFT code divides it among the atoms, and another division would give other shares.", "caution": "Some of these results are doubtful; see the notes after them.", "zero_of_the_shifts": "The blank only adds HfO₂ to HfO₂, which should shift nothing, yet its vacuum step lies 0.21 ± 0.05 V from that of the stack with no layer, for an unknown cause. So the zero of these shifts is unsure by about that much, and those from the blank were mostly more negative than the measured ones.", "threshold_shift_of_all_cells_V": {"mean": -0.266, "standard_error": 0.067, "cells": 128, "mean_from_the_stack_with_no_layer": -0.053}, "r2SCAN": {"vacuum_step_hafnia_less_silica_eV": -1.614, "slab_gap_eV": 3.456, "highest_filled_state_shares": {"O": 0.95, "Si": 0.03, "Hf": 0.0, "Pr": 0.01, "Ti": 0.01}, "lowest_empty_state_shares": {"O": 0.2, "Si": 0.01, "Hf": 0.03, "Pr": 0.01, "Ti": 0.76}, "threshold_shift_V": 0.018, "largest_force_left_eV_per_angstrom": 0.082, "dopants": {"Pr": {"effective_coordination_number": 4.37, "oxygen_bond_angstrom": 2.339, "share_of_its_oxygens_on_Si": 0.8, "share_of_its_oxygens_on_Hf": 0.5}, "Ti": {"effective_coordination_number": 4.12, "oxygen_bond_angstrom": 1.844, "share_of_its_oxygens_on_Si": 0.67, "share_of_its_oxygens_on_Hf": 0.44}}, "Si_O_Si_bridges": 40, "oxygens_on_one_Si": 16, "O_O_bonds": 0}, "structure_from_the_learned_potentials": {"cell_angstrom": [10.5, 10.5, 28.0], "elements": "O O Si O O O O O O Si Si O Si Si Si O O O Si O O O Si O O O Si Si O O Si O O O Si O Si O O Si O O O O O Si O Si O Si Si O O Si Si Si O O O O O Si O O O O Si Si O O O O Hf O O Hf Hf O O Hf O O O Hf O O O O O O O O O Hf O O O Hf Hf O O Hf O Hf O O Hf O Hf O Hf O O O Hf O Hf Hf O O O O O Hf Hf O Hf Hf Hf Hf O O O O O O Hf O O O O Hf O O Pr O Pr O O O Ti O Ti O O", "tags": "01111011100000101111101111100001011011100010001001100011011011101101010121122121111122211211222211222111122221212111122222112112111111221122222211111111111", "positions_angstrom": [[4.499, 5.243, 8.101], [1.826, 2.587, 9.891], [7.868, 5.897, 15.718], [6.168, 0.827, 12.594], [2.463, 9.716, 12.985], [5.368, 9.921, 7.93], [6.852, 6.183, 14.551], [0.103, 1.564, 11.545], [8.205, 4.943, 10.995], [0.792, 3.009, 8.751], [7.914, 2.068, 6.477], [8.447, 5.785, 8.61], [2.76, 0.124, 5.736], [0.438, 2.083, 5.966], [9.293, 5.009, 9.829], [2.792, 8.955, 5.323], [9.867, 7.119, 13.89], [0.136, 5.856, 10.293], [9.306, 8.579, 13.662], [5.51, 8.522, 15.014], [2.548, 1.82, 12.292], [0.823, 3.657, 5.582], [4.678, 8.492, 10.679], [6.294, 6.467, 12.104], [6.074, 1.108, 9.922], [9.02, 1.056, 13.49], [1.548, 5.631, 11.07], [3.788, 9.513, 8.124], [1.086, 4.467, 8.032], [6.609, 2.054, 5.472], [2.963, 7.455, 6.154], [4.883, 7.155, 9.823], [4.731, 3.863, 5.846], [6.674, 3.856, 12.716], [4.45, 5.608, 9.666], [4.02, 1.155, 5.318], [2.672, 8.073, 12.964], [10.084, 9.485, 12.513], [6.075, 9.238, 10.968], [8.201, 5.135, 7.153], [9.337, 1.757, 5.724], [6.716, 5.608, 6.584], [8.282, 0.296, 11.044], [8.079, 3.522, 7.181], [2.84, 0.066, 7.356], [6.01, 0.874, 8.346], [5.521, 4.674, 10.437], [5.057, 2.26, 6.004], [9.622, 5.495, 6.383], [9.511, 0.466, 12.068], [6.669, 4.974, 11.589], [3.342, 8.028, 7.631], [1.396, 0.926, 5.276], [5.08, 5.308, 6.571], [2.514, 0.745, 13.509], [6.641, 0.262, 11.2], [7.493, 1.018, 7.667], [1.3, 4.178, 11.932], [4.149, 8.067, 12.207], [1.676, 6.366, 6.171], [2.905, 5.437, 10.212], [3.708, 2.691, 15.311], [9.863, 3.482, 9.482], [4.261, 6.503, 5.773], [3.656, 9.425, 9.781], [9.39, 9.408, 15.119], [0.707, 5.04, 6.52], [1.395, 2.559, 11.459], [0.707, 1.94, 7.548], [1.78, 6.928, 12.065], [5.08, 1.998, 7.617], [5.16, 3.397, 15.292], [9.082, 4.67, 21.185], [5.502, 10.188, 19.013], [3.741, 10.231, 17.01], [3.831, 2.083, 22.29], [7.331, 2.084, 22.292], [0.334, 2.787, 17.294], [5.58, 6.032, 22.665], [2.087, 8.923, 17.434], [2.122, 2.213, 18.896], [3.741, 1.303, 14.455], [7.271, 9.978, 17.097], [9.146, 8.969, 17.296], [0.327, 8.806, 20.909], [9.084, 3.228, 22.714], [3.83, 8.806, 20.906], [7.118, 2.448, 17.044], [7.112, 5.016, 16.969], [3.835, 6.084, 20.707], [9.09, 7.546, 18.87], [3.855, 4.954, 17.25], [7.325, 8.805, 20.907], [9.075, 9.918, 21.192], [7.329, 6.086, 20.707], [9.076, 0.784, 22.664], [2.065, 4.994, 19.115], [0.376, 6.4, 18.58], [5.578, 9.922, 21.195], [7.335, 3.556, 20.898], [2.08, 3.225, 22.708], [0.282, 1.211, 18.64], [5.462, 2.224, 18.847], [5.494, 3.682, 17.428], [9.112, 4.942, 18.821], [0.331, 6.086, 20.705], [5.583, 4.672, 21.183], [5.579, 0.787, 22.671], [0.328, 7.329, 22.295], [9.099, 10.182, 18.996], [3.829, 7.33, 22.295], [2.032, 10.183, 19.026], [9.075, 8.474, 22.719], [5.779, 7.472, 18.32], [8.931, 3.481, 17.191], [2.086, 7.517, 18.921], [7.439, 6.348, 18.622], [0.329, 2.083, 22.289], [2.078, 6.03, 22.661], [3.833, 3.554, 20.896], [2.079, 0.783, 22.662], [0.327, 0.835, 20.705], [0.392, 7.878, 17.038], [7.217, 0.961, 18.563], [7.325, 7.33, 22.296], [9.097, 2.03, 15.709], [2.088, 3.768, 17.472], [2.078, 9.917, 21.19], [5.364, 8.964, 16.912], [3.894, 6.406, 18.594], [3.665, 7.736, 17.051], [8.938, 2.152, 18.787], [0.273, 10.478, 16.972], [0.846, 5.323, 16.938], [3.837, 0.835, 20.708], [2.079, 8.473, 22.718], [3.802, 1.011, 18.622], [2.399, 3.637, 15.257], [7.326, 0.836, 20.708], [0.331, 3.555, 20.895], [5.576, 8.477, 22.724], [2.083, 4.669, 21.183], [9.079, 6.032, 22.663], [5.582, 3.23, 22.71], [6.965, 2.251, 14.117], [3.722, 2.372, 16.966], [0.948, 5.727, 14.634], [8.085, 7.237, 16.626], [5.666, 5.002, 19.073], [9.084, 4.859, 15.495], [10.058, 0.714, 15.091], [2.468, 7.494, 14.428], [6.264, 7.606, 13.551], [7.731, 8.584, 13.284], [1.194, 0.999, 14.412]]}, "structure_after_r2SCAN": {"cell_angstrom": [10.5, 10.5, 28.0], "elements": "O O Si O O O O O O Si Si O Si Si Si O O O Si O O O Si O O O Si Si O O Si O O O Si O Si O O Si O O O O O Si O Si O Si Si O O Si Si Si O O O O O Si O O O O Si Si O O O O Hf O O Hf Hf O O Hf O O O Hf O O O O O O O O O Hf O O O Hf Hf O O Hf O Hf O O Hf O Hf O Hf O O O Hf O Hf Hf O O O O O Hf Hf O Hf Hf Hf Hf O O O O O O Hf O O O O Hf O O Pr O Pr O O O Ti O Ti O O", "tags": "01111011100000101111101111100001011011100010001001100011011011101101010121122121111122211211222211222111122221212111122222112112111111221122222211111111111", "positions_angstrom": [[4.499, 5.243, 8.101], [1.804, 2.564, 9.905], [7.824, 5.869, 15.768], [6.106, 0.753, 12.598], [2.401, 9.659, 13.056], [5.368, 9.921, 7.93], [6.832, 6.141, 14.58], [0.049, 1.568, 11.565], [8.19, 4.95, 11.0], [0.792, 3.009, 8.751], [7.914, 2.068, 6.477], [8.447, 5.785, 8.61], [2.76, 0.124, 5.736], [0.438, 2.083, 5.966], [9.282, 5.008, 9.832], [2.792, 8.955, 5.323], [9.86, 7.127, 13.922], [0.132, 5.839, 10.308], [9.26, 8.564, 13.686], [5.486, 8.468, 15.065], [2.497, 1.759, 12.303], [0.823, 3.657, 5.582], [4.654, 8.471, 10.682], [6.242, 6.407, 12.148], [6.053, 1.092, 9.926], [8.948, 1.066, 13.503], [1.541, 5.599, 11.082], [3.788, 9.513, 8.124], [1.086, 4.467, 8.032], [6.609, 2.054, 5.472], [2.963, 7.455, 6.154], [4.856, 7.123, 9.849], [4.731, 3.863, 5.846], [6.68, 3.804, 12.708], [4.44, 5.577, 9.673], [4.02, 1.155, 5.318], [2.653, 8.021, 12.988], [10.034, 9.496, 12.556], [6.064, 9.2, 10.94], [8.201, 5.135, 7.153], [9.337, 1.757, 5.724], [6.716, 5.608, 6.584], [8.247, 0.276, 11.058], [8.079, 3.522, 7.181], [2.84, 0.066, 7.356], [6.01, 0.874, 8.346], [5.516, 4.642, 10.438], [5.057, 2.26, 6.004], [9.622, 5.495, 6.383], [9.462, 0.469, 12.09], [6.657, 4.934, 11.596], [3.342, 8.028, 7.631], [1.396, 0.926, 5.276], [5.08, 5.308, 6.571], [2.44, 0.701, 13.534], [6.607, 0.224, 11.196], [7.493, 1.018, 7.667], [1.284, 4.149, 11.951], [4.116, 8.065, 12.212], [1.676, 6.366, 6.171], [2.897, 5.39, 10.226], [3.638, 2.65, 15.338], [9.861, 3.484, 9.48], [4.261, 6.503, 5.773], [3.64, 9.409, 9.78], [9.299, 9.402, 15.143], [0.707, 5.04, 6.52], [1.361, 2.532, 11.47], [0.707, 1.94, 7.548], [1.768, 6.885, 12.083], [5.08, 1.998, 7.617], [5.101, 3.336, 15.316], [9.002, 4.627, 21.225], [5.423, 10.142, 19.062], [3.684, 10.183, 17.05], [3.75, 2.041, 22.331], [7.25, 2.041, 22.333], [0.25, 2.771, 17.334], [5.499, 5.99, 22.706], [2.033, 8.865, 17.487], [2.05, 2.179, 18.924], [3.66, 1.257, 14.491], [7.191, 9.95, 17.144], [9.069, 8.949, 17.336], [0.246, 8.764, 20.949], [9.003, 3.185, 22.755], [3.75, 8.763, 20.946], [7.037, 2.398, 17.094], [7.043, 4.981, 16.993], [3.754, 6.041, 20.747], [9.011, 7.522, 18.918], [3.791, 4.907, 17.298], [7.244, 8.762, 20.948], [8.995, 9.876, 21.232], [7.248, 6.043, 20.747], [8.996, 0.741, 22.705], [1.977, 4.944, 19.154], [0.304, 6.367, 18.608], [5.498, 9.88, 21.235], [7.255, 3.513, 20.939], [1.999, 3.183, 22.749], [0.204, 1.186, 18.677], [5.371, 2.182, 18.89], [5.425, 3.634, 17.466], [9.049, 4.913, 18.85], [0.251, 6.044, 20.746], [5.503, 4.629, 21.224], [5.499, 0.744, 22.712], [0.247, 7.286, 22.335], [9.022, 10.154, 19.041], [3.749, 7.287, 22.335], [1.948, 10.147, 19.06], [8.994, 8.431, 22.76], [5.715, 7.426, 18.37], [8.844, 3.437, 17.223], [2.023, 7.474, 18.97], [7.379, 6.31, 18.664], [0.249, 2.04, 22.329], [1.998, 5.988, 22.702], [3.753, 3.512, 20.937], [1.998, 0.741, 22.702], [0.246, 0.792, 20.746], [0.319, 7.872, 17.1], [7.138, 0.922, 18.608], [7.245, 7.287, 22.336], [8.986, 2.023, 15.716], [2.015, 3.737, 17.502], [1.998, 9.875, 21.23], [5.303, 8.91, 16.956], [3.834, 6.354, 18.634], [3.605, 7.683, 17.1], [8.858, 2.125, 18.828], [0.159, 10.486, 16.995], [0.837, 5.334, 16.955], [3.756, 0.792, 20.748], [1.998, 8.43, 22.758], [3.721, 0.968, 18.658], [2.338, 3.605, 15.273], [7.246, 0.793, 20.749], [0.251, 3.513, 20.935], [5.496, 8.434, 22.764], [2.002, 4.627, 21.224], [8.999, 5.99, 22.704], [5.501, 3.187, 22.75], [6.874, 2.178, 14.122], [3.646, 2.329, 16.989], [0.926, 5.684, 14.648], [8.023, 7.208, 16.678], [5.602, 4.95, 19.11], [9.07, 4.864, 15.576], [9.975, 0.703, 15.12], [2.486, 7.401, 14.443], [6.226, 7.556, 13.58], [7.689, 8.535, 13.286], [1.112, 0.979, 14.422]]}, "notes_on_the_results": {"known_limit": "Where our DFT code holds a lanthanide's 4f shell in the core, it uses pslibrary's PAW files with an added f projector. That projector was set by agreement with VASP, so a repeat in VASP isn't wholly independent. "}, "run_times": ["melt and quench of 2 cells with the learned potential PET-MAD, 64 runs (155 atoms): 2,982 to 7,378 s each on 4 vCPUs (AMD EPYC, Intel Xeon).", "r²SCAN relaxation in our DFT code, 128 runs (155 atoms): 131 to 1,157 s each on 16 vCPUs (AMD EPYC, Intel Xeon).", "HSE06 single point in our DFT code, 4 runs (155 atoms): 582 to 663 s each on 16 vCPUs (AMD EPYC)."]}